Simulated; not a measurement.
{"formula": "Sc7Pt2Te2", "space_group": "Imm2", "property": "relaxed structure and formation energy", "method": {"name": "r²SCAN", "program": "dft", "known_error": "On alloys and other crystals with few anions or none in our tests, it missed measured formation enthalpies by 0.05 eV per atom and volumes by 1.5% on average. Its competing phases and elements may have used one too. Put on one zero, their energies agreed within 0.13 meV per atom in nine of ten, but about one magnetic run in fifty ended in another state."}, "notes": ["A learned potential took the relaxation's first steps, and DFT finished it. No distortion of lower symmetry was looked for, except any that an order of spins or orbitals brings, so the crystal may be unstable against one.", "The values with spin–orbit coupling rest on a further run, with no atom moved and the spins started along c. All the others leave it out.", "The hull is built from a list of measured and predicted phases of these elements, in the same method. Most of those were relaxed by a learned potential and then loosely by DFT, which in a few left the potential's cell as it was.", "In our tests the cohesive energies of 22 transition metals missed by 0.4 eV per atom on average, and a compound carries its elements' errors in proportion.", "The states at the Fermi level are averaged over about 0.1 eV.", "A label such as Sc1 counts that element's sites, in the structure's order.", "The formation energy is relative to hcp Sc (ferromagnetic in r²SCAN, unlike the real metal; the moments lower that metal by about 40 meV per Sc atom), fcc Pt and trigonal Te.", "Our list of phases has no other structure of this formula, so none was compared."], "caution": "Some of these results are doubtful; see the notes after them.", "structure": {"cell": {"a": 3.786, "b": 14.483, "c": 9.014}, "sites": [["Sc", "2a", 0, 0, 0], ["Sc", "4d", 0, 0.1306, 0.4139], ["Sc", "4d", 0, 0.3144, 0.6281], ["Sc", "4d", 0, 0.3568, 0.2691], ["Pt", "4d", 0, 0.2363, 0.9332], ["Te", "2a", 0, 0, 0.6623], ["Te", "2b", 0, 0.5, 0.7603]], "relaxed_in": "r²SCAN", "before_relaxation": {"source": "a calculated one, made by putting other elements into a structure from the Materials Project or the Crystallography Open Database and relaxing it with the learned potential PET-OMat", "space_group": "Imm2", "cell": {"a": 3.803, "b": 14.571, "c": 8.992}, "sites": [["Sc", "2a", 0, 0, 0], ["Sc", "4d", 0, 0.131, 0.4164], ["Sc", "4d", 0, 0.3157, 0.6299], ["Sc", "4d", 0, 0.3555, 0.266], ["Pt", "4d", 0, 0.2356, 0.9349], ["Te", "2a", 0, 0, 0.664], ["Te", "2b", 0, 0.5, 0.7631]]}}, "values": {"formation_energy_eV_per_atom": -1.067, "energy_above_hull_meV_per_atom": 3, "cohesive_energy_eV_per_atom": 5.08, "band_gap_eV": 0.0, "states_at_fermi_level_per_eV_per_atom": 0.74, "unenhanced_sommerfeld_coefficient_mJ_per_K2_per_mol_of_atoms": 1.75, "density_g_per_cm3": 6.45, "volume_Å3_per_atom": 22.46, "magnetic_order": "ferromagnetic", "kind_of_order_is_decided_in_this_method": false, "net_moment_μB_per_formula_unit": 0.72, "formation_energy_with_spin_orbit_eV_per_atom": -1.064, "band_gap_with_spin_orbit_eV": 0.0, "dimensions_of_bonding": 3, "is_polar": true, "nearest_neighbours_Å": {"Sc–Pt": 2.68, "Sc–Te": 2.93}, "neighbours": {"Sc1": "3 Te (2 at 3.01 and 1 at 3.04 Å), 2 Pt at 3.47 Å and 10 Sc (4 at 3.48, 4 at 3.50 and 2 at 3.79 Å)", "Sc2": "2 Pt at 2.71 Å, 3 Te (1 at 2.93 and 2 at 3.01 Å) and 4 Sc (3 at 3.29 and 1 at 3.53 Å)", "Sc3": "3 Pt (2 at 2.68 and 1 at 2.97 Å), 1 Te at 2.94 Å and 8 Sc (4 at 3.29, 2 at 3.37 and 2 at 3.48 Å)", "Sc4": "3 Pt (2 at 2.75 and 1 at 3.49 Å), 2 Te at 2.97 Å and 6 Sc at 3.29 to 3.53 Å", "Pt": "9 Sc (7 at 2.68 to 2.97 and 2 at 3.47 to 3.49 Å)", "Te1": "7 Sc (2 at 2.93, 4 at 2.97 and 1 at 3.04 Å)", "Te2": "8 Sc (2 at 2.94 and 6 at 3.01 Å)"}, "shortest_distances_of_other_pairs_Å": {"Pt–Pt": 3.79}, "lowest_mixture_of_other_formulas": [{"formula": "Sc2Pt", "space_group": "Pnma", "share_of_atoms": 0.409, "formation_energy_eV_per_atom": -1.047, "structure_is_from": "the Materials Project"}, {"formula": "Sc6PtTe2", "space_group": "Pnma", "share_of_atoms": 0.409, "formation_energy_eV_per_atom": -0.971, "structure_is_by_analogy": true}, {"formula": "ScTe", "space_group": "P6_3/mmc", "share_of_atoms": 0.182, "formation_energy_eV_per_atom": -1.342, "structure_is_from": "the Materials Project"}], "energy_above_that_mixture_meV_per_atom": 3}, "notes_on_the_results": {"notes": ["Through its 1 to 3 Te, each Sc shares a face with 0 to 1 Sc, edges with 0 to 2 Sc, and corners with 7 to 16 Sc (Sc–Te–Sc 67 to 142°). That count leaves out Pt.", "The relaxed crystal is itself among the listed phases, one from Alexandria.", "The magnetic order is undecided, since a rougher run with opposed spins, which are slight within the atomic spheres, ended near or below parallel spins and wasn't followed up. DFT often gives a metal weak moments that the real one lacks, so this one's may not be real.", "Its states at the Fermi level have no value with spin–orbit coupling, since the ground state and the further runs with it and without it don't all have the same net moment, which may or may not be the coupling's doing."]}, "run_times": {"relaxation_and_ground_state": ["The learned potential PET-MAD, first guess at the structure, which DFT may not use (11 atoms): 10 s on 4 vCPUs (AMD EPYC).", "r²SCAN single point, 2 runs (11 atoms): 23 s (216 k-points, light settings) and 48 s (40 k-points, spin-polarised) on 4 vCPUs (AMD EPYC).", "r²SCAN single point, 10 runs: from 14 s (11 atoms, 432 k-points) to 3.1 min (22 atoms, 120 k-points, spin-polarised, light settings) on 16 vCPUs (AMD EPYC), summing to 11 min.", "r²SCAN relaxation (11 atoms, 192 k-points, spin-polarised, 5 steps): 53 s on 16 vCPUs (AMD EPYC).", "r²SCAN single point with band energies (11 atoms, 432 k-points, bands at 166 k-points, spin-polarised): 72 s on 16 vCPUs (AMD EPYC).", "r²SCAN single point with density of states (11 atoms, 96 k-points, 768-point k-mesh for the density of states, spin-polarised): 40 s on 16 vCPUs (AMD EPYC).", "r²SCAN+SOC single point with density of states (11 atoms, 96 k-points, 768-point k-mesh for the density of states): 4.5 min on 16 vCPUs (AMD EPYC).", "Together these used 4.9 vCPU-hours."]}}